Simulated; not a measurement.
{"formula": "Y2NiAuC", "space_group": "P4/mmm", "property": "Mössbauer parameters", "of": {"nucleus": "197Au"}, "method": {"name": "r²SCAN", "program": "dft", "known_error": "Those of linear gold(I) were 11 to 38% too small, and those of square-planar gold(III) up to 1.9 mm/s off, most of all where the measured one is near zero."}, "notes": ["Spin–orbit coupling is left out, which can move the gradients at and beside Au. In our tests it moved some heavy elements' by next to nothing, and Bi's in Bi₂Se₃ by over half.", "The line was fitted to shifts from −1.47 to +2.45 mm/s, so one outside that range may be further off."], "values": {"sites": {"Au": {"isomer_shift_mm_per_s": null, "quadrupole_splitting_mm_per_s": -0.68, "Vzz_1e21_V_per_m2": -6.4, "asymmetry": 0, "Vzz_axis": "along c"}}}, "structure": {"cell": {"a": 4.995, "c": 3.651}, "sites": [["Y", "2e", 0, 0.5, 0.5], ["Ni", "1a", 0, 0, 0], ["Au", "1c", 0.5, 0.5, 0], ["C", "1b", 0, 0, 0.5]], "relaxed_in": "r²SCAN", "starting_structure": "a calculated one from the Alexandria database"}, "ground_state": {"method": "r²SCAN", "program": "dft", "energy_above_hull_meV_per_atom": 42, "magnetic_order": "none"}, "notes_on_the_results": {"notes": ["The parameters are for atoms at rest. Velocities are for the γ ray of 77.3 keV. The splitting has the sign of eQVzz, for the ground level's tabulated quadrupole moment Q of +547 mb (Stone, IAEA, INDC(NDS)-0833, 2021).", "At Au the isomer shift comes out as +6.41 mm/s.", "By Löwdin's projections in the DFT code, Au's d orbitals hold 9.62 electrons, and dxy + dx²−y² − (dxz + dyz)/2 − dz² is +0.03, with z along the axis of Vzz. These counts move charge from anions to cations, so they compare only between sites with like neighbours, and to about 0.03 electron. A positive imbalance makes Vzz more positive, but uneven p orbitals, which aren't counted, often outweigh it.", "The isomer shift is against a source in Pt, from the density at the nucleus by a straight line that is fitted to the measured shifts of 12 sites. It misses those by nearly a fifth of their range, so the shift isn't given as a value."]}, "run_times": {"this_property": ["r²SCAN single point with electric field gradients (5 atoms, 4,312 k-points): 72 s on 4 vCPUs (Intel Xeon).", "r²SCAN single point with electric field gradients on a coarser k-mesh as a check (5 atoms, 1,944 k-points): 38 s on 4 vCPUs (Intel Xeon).", "r²SCAN single point (5 atoms, 900 k-points): 16 s on 4 vCPUs (AMD EPYC).", "Together these used 8.4 vCPU-minutes."]}}